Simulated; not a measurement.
{"formula": "Gd2Mn3Sb4S12", "space_group": "P-1", "property": "altermagnetism and spin splitting", "method": {"name": "r²SCAN", "program": "dft", "known_error": "Its classing of a given order agreed with a second analysis for all 137 antiferromagnets in our tests, so it is as sure as the calculated order and structure."}, "notes": ["These values belong to the calculated collinear order, which may well not be the real one, and another order would have others.", "The values leave out spin–orbit coupling.", "The remaining notes are on the crystal's structure and ground state.", "A non-collinear magnetic order, of which none was calculated, may be lower.", "r²SCAN can choose the wrong magnetic order, or give one to a crystal that really has none."], "caution": "The crystal's structure or ground state is in some doubt; see the notes after the results.", "values": {"is_altermagnet": false, "largest_spin_moment_within_a_sphere_μB": 6.99}, "structure": {"cell": {"a": 3.862, "b": 10.185, "c": 12.117, "alpha": 93.62, "beta": 98.57, "gamma": 100.64}, "sites": [["Gd", "2i", 0.1138, 0.3468, 0.8625], ["Mn", "1a", 0, 0, 0], ["Mn", "2i", 0.2226, 0.9935, 0.3819], ["Sb", "2i", 0.2822, 0.7343, 0.8205], ["Sb", "2i", 0.4873, 0.3355, 0.5529], ["S", "2i", 0.0819, 0.4714, 0.6542], ["S", "2i", 0.1379, 0.0859, 0.1962], ["S", "2i", 0.1863, 0.8616, 0.544], ["S", "2i", 0.2685, 0.4446, 0.1008], ["S", "2i", 0.4173, 0.8174, 0.0249], ["S", "2i", 0.479, 0.198, 0.7136]], "relaxed_in": "r²SCAN", "starting_structure": "a measured one from the Crystallography Open Database"}, "ground_state": {"method": "r²SCAN", "program": "dft", "energy_above_hull_meV_per_atom": 14, "magnetic_order": "antiferromagnetic"}, "notes_on_the_results": {"notes": ["In the calculated order, Mn spins are opposed in all of the Mn2–Mn2 pairs at 3.29 Å and in none at 3.56 Å. In the calculated order, Gd spins are opposed in all of the Gd–Gd pairs at 3.86 Å and in all at 4.69 Å. An element's sites are numbered as they come in the structure. The real crystal's pattern can be another.", "It isn't an altermagnet, since a translation takes one spin's atoms to the other's, which makes the two spins' bands the same at every k-point. None of the orders that were searched is one.", "The remaining notes are on the crystal's structure and ground state.", "The crystal's relaxation began in space group C2/m with 21 atoms in the primitive cell, and didn't keep that symmetry.", "Without a U, the gap in r²SCAN of a compound with moments on an open d shell can be several times too narrow."]}}